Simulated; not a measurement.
{"formula": "RbMnRu2O8", "space_group": "P-1", "property": "Bader charges", "method": {"name": "r²SCAN, with Bader's analysis of the density", "program": "our DFT code", "known_error": "In our tests on over 100 crystals, our DFT code's and VASP's mean charges of an element differed by 0.01 e in the median, and by about 0.3 e at most, in perchlorates, where our DFT code's match a calculation with all the electrons."}, "notes": ["Sites are numbered by element in the order of the structure's list, and are given only where an element's atoms differ by 0.05 e or more.", "A Bader charge is not an oxidation state: in a salt it's usually smaller, and in an alloy it also counts how the atoms share the space.", "Our own script averages the atoms' charges, and gives any maximum of the density on a bond between two like atoms of a non-metal or metalloid to those atoms.", "The remaining notes are on the crystal's structure and ground state.", "r²SCAN can choose the wrong magnetic order, or give one to a crystal that really has none."], "caution": "The crystal's structure or ground state is in some doubt; see the notes after the results.", "structure": {"cell": {"a": 4.953, "b": 5.041, "c": 8.169, "alpha": 82.17, "beta": 83.25, "gamma": 70.14}, "sites": [["Rb", "1a", 0, 0, 0], ["Mn", "1b", 0, 0, 0.5], ["Ru", "2i", 0.396, 0.3921, 0.297], ["O", "2i", 0.2253, 0.7706, 0.6806], ["O", "2i", 0.2291, 0.2361, 0.4733], ["O", "2i", 0.2717, 0.7579, 0.3228], ["O", "2i", 0.308, 0.3373, 0.1095]], "relaxed_in": "r²SCAN", "starting_structure": "a calculated one from the Alexandria database"}, "values": {"mean_charges_e": {"Rb": 0.9, "Mn": 1.88, "Ru": 2.12, "O": -0.88}, "charges_of_unlike_sites_e": {"O1": -0.93, "O2": -0.88, "O3": -0.9, "O4": -0.81}, "mean_basin_volumes_Å3": {"Rb": 25.9, "Mn": 7.5, "Ru": 12.8, "O": 15.8}}, "ground_state": {"method": "r²SCAN", "program": "our DFT code", "energy_above_hull_meV_per_atom": 147, "magnetic_order": "antiferromagnetic"}, "notes_on_the_results": {"notes": ["The basins leave out 2% of the cell, where the density is under 0.001 electrons per bohr³.", "The remaining notes are on the crystal's structure and ground state.", "The crystal's relaxation began in space group C2/m with 12 atoms in the primitive cell, and didn't keep that symmetry.", "Without a U, the gap in r²SCAN of a compound with moments on an open d shell can be several times too narrow.", "The ground state leaves out spin–orbit coupling, which is strong on Ru, and can change or remove the moments, and with them the order and any gap."]}, "run_times": {"this_property": ["Our DFT code, r²SCAN single point with Bader charges (24 atoms, 108 k-points, spin-polarised): 55 s on 16 vCPUs (Intel Xeon)."]}}